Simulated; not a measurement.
{"formula": "YNiIr2Al4", "space_group": "R-3m", "property": "Mössbauer parameters", "of": {"nucleus": "193Ir"}, "method": {"name": "r²SCAN", "program": "dft", "known_error": "These runs use's own PAW data, which differ from the ground state's."}, "notes": ["Spin–orbit coupling is left out, which can move the gradients at and beside Ir. In our tests it moved some heavy elements' by next to nothing, and Bi's in Bi₂Se₃ by over half."], "structure": {"cell": {"a": 4.167, "c": 25.672}, "sites": [["Y", "3a", 0, 0, 0], ["Ni", "3b", 0, 0, 0.5], ["Ir", "6c", 0, 0, 0.2332], ["Al", "6c", 0, 0, 0.1338], ["Al", "6c", 0, 0, 0.4058]], "relaxed_in": "r²SCAN", "starting_structure": "a calculated one from the Alexandria database"}, "values": {"sites": {"Ir": {"isomer_shift_mm_per_s": 0.74, "quadrupole_splitting_mm_per_s": 0.04}}}, "ground_state": {"method": "r²SCAN", "program": "dft", "energy_above_hull_meV_per_atom": 98, "magnetic_order": "none"}, "notes_on_the_results": {"notes": ["The parameters are for atoms at rest. Velocities are for the γ ray of 73 keV. The splitting has the sign of eQVzz, for the ground level's tabulated quadrupole moment Q of +751 mb (Stone, IAEA, INDC(NDS)-0833, 2021).", "At Ir, a coarser mesh of k-points changes the quadrupole splitting by 0.03 mm/s.", "So its gradient, in 10²¹ V/m², isn't given as a value: Vzz = +0.28 along c (towards a neighbouring Al) and η = 0.", "By Löwdin's projections in the DFT code, Ir's d orbitals hold 8.24 electrons, and dxy + dx²−y² − (dxz + dyz)/2 − dz² is −0.01, with z along the axis of Vzz. These counts move charge from anions to cations, so they compare only between sites with like neighbours, and to about 0.03 electron. A positive imbalance makes Vzz more positive, but uneven p orbitals, which aren't counted, often outweigh it.", "The isomer shift is against Ir metal, from the density at the nucleus by a straight line that is fitted to the measured shifts of 7 sites. So few sites make the known error itself unsure, and five of them are complex ions, which we calculated in salts of our own choice."]}, "run_times": {"this_property": ["r²SCAN single point with electric field gradients (8 atoms, 3,200 k-points): 2.0 min on 4 vCPUs (Intel Xeon).", "r²SCAN single point with electric field gradients on a coarser k-mesh as a check (8 atoms, 1,350 k-points): 27 s on 4 vCPUs (Intel Xeon).", "r²SCAN single point (8 atoms, 722 k-points): 22 s on 4 vCPUs (Intel Xeon).", "Together these used 11 vCPU-minutes."]}}